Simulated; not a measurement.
{"formula": "Mg2Ge", "space_group": "Fm-3m", "property": "large polarons", "method": {"name": "r²SCAN, by Fröhlich's model and Feynman's solution of it, from the band masses, the Born charges and the vibrations at Γ", "program": "dft", "known_error": "In our tests on six simple semiconductors and halides, the electrons' coupling lay within 20% of the value that follows from measurements in five (listed by Devreese, arXiv:cond-mat/0004497) and was half of it in CuCl (whose measured phonon we took from memory), and holes, edges of d or f bands and compounds of Pb, Bi or Po weren't tested."}, "notes": ["Masses are in electron masses, at the polar phonons' energy from each band edge, and α is the Fröhlich coupling. The model leaves out short-range forces, which can trap a carrier whatever its α."], "caution": "Some of these results are doubtful; see the notes after them.", "structure": {"cell": {"a": 6.367}, "sites": [["Mg", "8c", 0.25, 0.25, 0.25], ["Ge", "4a", 0, 0, 0]], "relaxed_in": "r²SCAN", "starting_structure": "a measured one from the Crystallography Open Database"}, "values": {"electron_frohlich_coupling": 0.266, "electron_polaron_binding_meV": 8.9, "electron_polaron_mass_m_e": 0.27, "hole_frohlich_coupling": 0.367, "hole_polaron_binding_meV": 12, "hole_polaron_mass_m_e": 0.37, "mean_longitudinal_polar_phonon_meV": 33}, "ground_state": {"method": "r²SCAN", "program": "dft", "energy_above_hull_meV_per_atom": 0, "magnetic_order": "none"}, "notes_on_the_results": {"notes": ["ε∞ is 13.03 and ε₀ is 19.6, and 1/ε∞ − 1/ε₀, as a mean over directions, is 0.0258. The longitudinal polar modes that screen most lie at about 33 meV.", "Electrons, at X: the conductivity mass is 0.25, and α uses ⟨√m⟩² = 0.26. Summed over the polar modes, α is 0.27, and with a mean phonon of 33 meV the length √(ħ/2mω) is 20.9 Å. The polaron is bound by 8.9 meV, and its mass is 0.27.", "Holes, at Γ: the conductivity mass is 0.35, and α uses ⟨√m⟩² = 0.50, over 3 bands. Summed over the polar modes, α is 0.37, and with a mean phonon of 33 meV the length √(ħ/2mω) is 15.1 Å. The polaron is bound by 12.3 meV, and its mass is 0.37. By direction and band, the masses run from about 0.079 to 5.2 or more, so one mass stands for them only roughly.", "Each band within 0.12 eV of an edge is calculated out to 0.4 Å⁻¹ from it, and interpolated smoothly between the calculated directions. The conductivity mass is from the carriers' mean squared speed in those bands, by Boltzmann's weights. Their kT is set to two fifths of the phonons' energy, so that a parabolic band's current would be carried at that energy.", "For the coupling and the range of masses, a band is taken as a parabola in each direction, which understates α and the polaron's mass where it flattens further out. Where it doesn't reach the phonons' energy, the parabola is fitted where it comes nearest to that, and is rough. In the coupling, a split-off band counts by its Boltzmann factor at 300 K, or is left out if it's over 0.04 eV away and flat in some direction. A polaron's mass is the conductivity mass times the factor that Feynman's whole solution gives for the ellipsoid that best fits its band.", "With so narrow a calculated gap, ε∞ and a light band's mass can be far off, and the polarons' values with them.", "The remaining notes are on the crystal's structure and ground state.", "In r²SCAN, a gap as narrow as this crystal's is often half the real one, or less."]}, "run_times": {"this_property": ["r²SCAN DFPT Γ-point phonons, permittivity and Born charges with their ground state (3 atoms, 6×6×6 k-mesh, 8×8×8 k-mesh for the field's response in a reduced basis): 43 s on 4 vCPUs (Intel Xeon).", "r²SCAN single point with band energies, 3 runs (3 atoms, 7×7×7 k-mesh): from 1 s (bands at 49 k-points) to 6 s (bands at 169 k-points) on 4 vCPUs, summing to 10 s.", "Together these used 3.5 vCPU-minutes."]}}